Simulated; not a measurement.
{"title": "CH₃* → CH₃(g), at a surface In atom on InP(001)-2×4 with mixed dimers", "sort": "desorption of a radical", "process": "epitaxy on InP from the vapour, or its doping, pretreatment or contamination", "equation": "CH₃* → CH₃(g)", "surface": "InP(001)-2×4 with mixed dimers: one In–P dimer on a whole layer of paired In atoms. It is clean but for the reacting site. The site is the two atoms of one dimer (In and P), of which the first bears CH₃ and the second nothing. The step takes place at the first of those two atoms. In the equation, * marks a group on the surface.", "series": [{"series": "desorption of a radical, as the reaction changes (crystal: InP; face: (001)-2×4 with mixed dimers; cover of the other sites: none; other atom's group: nothing; at a surface In atom)", "what_changes": "the reaction", "here": "CH₃* → CH₃(g)"}, {"series": "desorption of a radical, as the crystal changes (reaction: CH₃* → CH₃(g); face: (001)-2×4 with mixed dimers; cover of the other sites: none; other atom's group: nothing)", "what_changes": "the crystal", "here": "InP, at a surface In atom"}, {"series": "desorption of a radical, as the face changes (reaction: CH₃* → CH₃(g); crystal: InP; cover of the other sites: none; other atom's group: nothing; at a surface In atom)", "what_changes": "the face", "here": "(001)-2×4 with mixed dimers"}], "method": {"slab": "The slab has 7 atomic layers, and was built at the bulk's r²SCAN+rVV10 lattice constants. Its lowest two layers are held, as is the underside's ending of H on three dangling bonds in four. The top's reconstruction and cover were chosen, and weren't tested against others. For this record DFT relaxed all but the 56 held atoms of the slab's 128 (In₅₀P₅₀CH₂₇), in a periodic cell of 16.65 by 16.65 Å at 90° (2.77 nm²) that is 25 Å high.", "dft": "Plane-wave PAW DFT in our DFT code, with a cutoff of 510 eV (around which the plane waves fade out), the single k-point (0.25, 0.25), Gaussian smearing of 0.02 eV and a dipole correction. Each gas is one molecule in a box, at the same cutoff. Structures were converged on r²SCAN+rVV10's own forces, to 0.03 eV/Å unless a doubt says otherwise, by our optimiser, in which a learned potential only chooses the next point. Each energy is then a single point with a search for lower electronic states, magnetic ones included. The values in HSE06-D3(BJ), rev-vdW-DF2, RPBE and ωB97M-V are such single points on r²SCAN+rVV10's structures, and not those methods' own minima or saddles. RPBE has no dispersion term, so can put a state that dispersion binds, as it does a large adsorbed molecule, far too high.", "search": "Where a state's sites or forms were searched, that was done with the potential PET-MAD (PET-MAD-S 1.6, learned from r²SCAN without spin), with D3(BJ) added. DFT relaxed the lowest few, and its lowest is given, passing over any that were seen to have split or swapped atoms. A lower form may exist.", "warnings": "The optimiser's points go through the program's interface for dynamics, which can warn of a trajectory's energy whenever the search jumps to an unrelated structure. A real change of electronic state at a given structure shows against its single point, and is then listed as a doubt."}, "known_errors": ["Too few measurements were found to check this sort of step. Against the measured barrier to methyl's desorption from GaAs(001), whose face and coverage needn't be ours, r²SCAN+rVV10 was 0.37 eV too low (19% of its size). On the same structures the error was 0.26 eV (13%) in HSE06-D3(BJ), 0.36 eV (18%) in rev-vdW-DF2, 0.74 eV (38%) in RPBE.", "On our structures, mostly of non-metals, VASP's single points repeated 133 of r²SCAN+rVV10's barriers to 0.008 eV on average (1% of their mean size), and 159 reaction energies to 0.012 eV (1%). A finer k-mesh moved such values by under 0.01 eV on average (under 1%), and by 0.17 eV at most.", "Energies are electronic ones, extrapolated to no smearing, with no zero-point, thermal or entropy terms and no spin–orbit coupling. They hold for this slab and coverage, and the slab's size wasn't varied for this case."], "values": [{"quantity": "desorption energy", "definition": "The energy that it takes to break the In–C bond and carry the radical to the gas, with the surface relaxed before and after. No path between the two was calculated.", "eV": {"r²SCAN+rVV10": 1.11, "HSE06-D3(BJ)": 1.13, "rev-vdW-DF2": 1.3, "RPBE": 1.14}, "agreement": "The slab's 3 methods with dispersion agree on the sign, and span 0.19 eV, or 17% of r²SCAN+rVV10's value. RPBE, without dispersion, has the same sign as r²SCAN+rVV10."}], "states": {"about": "All of these are r²SCAN+rVV10's, unless a key names another method. An atom's number is its place in the cell, and a bonded neighbour is any atom within about 1.3 times the sum of the covalent radii, which at a saddle can be a mere contact. Atoms' moments are Hirshfeld's. A slab's gap and edges are those of the whole thin slab at its k-points, surface states and underside included, so they aren't the material's own. Those points omit Γ, so they can overstate even the slab's gap, and serve only to compare states. Where a molecule has no bound empty level, its LUMO is a state of its box. The dipole is the whole cell's, and is positive where its positive end is on top.", "each": [{"state": "the surface before", "formula": "In₅₀P₅₀CH₂₇", "forms_relaxed_by_dft": 2, "bonded_neighbours_Å": {"In2": "C125 2.17, P3 2.60, In11 2.96, In10 2.99", "C125": "H126 1.09, H128 1.09, H127 1.09, In2 2.17"}, "bader_charges_e": {"In2": 0.69, "C125": -0.36}, "moments_muB": {"cell": 1.0, "In10": 0.15, "In2": 0.14, "In11": 0.13}, "gap_eV": {"r²SCAN+rVV10": 0.28, "HSE06-D3(BJ)": 0.5}, "band_edges_from_the_vacuum_eV": {"r²SCAN+rVV10": {"highest_filled": -4.78, "lowest_empty": -4.5}, "HSE06-D3(BJ)": {"highest_filled": -4.89, "lowest_empty": -4.39}}, "dipole_e_Å": 0.05, "positions_Å": "In2 8.40 7.46 16.10; P3 8.40 10.05 15.87; In10 6.27 6.30 14.35; In11 10.50 6.34 14.34; C125 8.36 6.87 18.20; H126 8.36 5.78 18.29; H127 9.24 7.27 18.70; H128 7.46 7.28 18.67"}, {"state": "the surface after", "formula": "In₅₀P₅₀H₂₄", "forms_relaxed_by_dft": 2, "bonded_neighbours_Å": {"In2": "P3 2.56, In11 2.82, In10 2.82"}, "bader_charges_e": {"In2": 0.45}, "gap_eV": {"r²SCAN+rVV10": 1.38, "HSE06-D3(BJ)": 1.7}, "band_edges_from_the_vacuum_eV": {"r²SCAN+rVV10": {"highest_filled": -4.67, "lowest_empty": -3.29}, "HSE06-D3(BJ)": {"highest_filled": -4.77, "lowest_empty": -3.07}}, "dipole_e_Å": 0.25, "positions_Å": "In2 8.38 7.44 15.47; P3 8.39 9.98 15.83; In10 6.03 6.27 14.45; In11 10.75 6.30 14.44"}, {"state": "CH₃ in the gas", "formula": "CH₃", "bonded_neighbours_Å": {"C1": "H4 1.08, H3 1.08, H2 1.08"}, "bader_charges_e": {"C1": -0.1}, "moments_muB": {"molecule": 1.0, "C1": 0.82}, "homo_lumo_gap_eV": {"r²SCAN+rVV10": 3.84, "HSE06-D3(BJ)": 4.4}}]}, "run_times": ["relaxations with the learned potential PET-MAD and D3(BJ), 2 runs (124 to 128 atoms): 37 to 40 s each on 8 vCPUs (AMD EPYC, Intel Xeon).", "r²SCAN+rVV10 relaxation in our DFT code, with the learned potential PET-MAD choosing the steps, 4 runs (124 to 128 atoms): 167 to 1,493 s each on 16 vCPUs (AMD EPYC, Intel Xeon).", "r²SCAN+rVV10 single point in our DFT code, with a search for lower electronic states, 4 runs (124 to 128 atoms): 170 to 858 s each on 16 vCPUs (AMD EPYC, Intel Xeon).", "rev-vdW-DF2 single point in our DFT code, with a search for lower electronic states, 2 runs (124 to 128 atoms): 547 to 719 s each on 16 vCPUs (Intel Xeon, Intel Xeon 6975P-C).", "RPBE single point in our DFT code, with a search for lower electronic states, 2 runs (124 to 128 atoms): 183 to 582 s each on 16 vCPUs (AMD EPYC, Intel Xeon).", "HSE06-D3(BJ) single point in our DFT code, with a search for lower electronic states (128 atoms): 33 s on one H100.", "HSE06-D3(BJ) single point in our DFT code, with a search for lower electronic states (124 atoms): 882 s on 16 vCPUs (AMD EPYC 9R45).", "a run of our DFT code that needed more memory (124 atoms): 896 s on 16 vCPUs (AMD EPYC).", "ωB97M-V single point in our DFT code, with a search for lower electronic states (124 atoms): 3,692 s on 32 vCPUs (Intel Xeon).", "r²SCAN+rVV10 relaxation of a molecule in our DFT code, with the learned potential PET-MAD choosing the steps (4 atoms): 38 s on 8 vCPUs (AMD EPYC).", "r²SCAN+rVV10 single point of a molecule in our DFT code, with a search for lower electronic states (4 atoms): 19 s on 8 vCPUs (AMD EPYC).", "rev-vdW-DF2 single point of a molecule in our DFT code, with a search for lower electronic states (4 atoms): 12 s on 8 vCPUs (AMD EPYC).", "RPBE single point of a molecule in our DFT code, with a search for lower electronic states (4 atoms): 8 s on 8 vCPUs (AMD EPYC).", "HSE06-D3(BJ) single point of a molecule in our DFT code, with a search for lower electronic states (4 atoms): 12 s on 8 vCPUs (AMD EPYC).", "ωB97M-V single point of a molecule in our DFT code, with a search for lower electronic states (4 atoms): 27 s on 8 vCPUs (AMD EPYC)."]}